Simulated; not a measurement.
{"conductor": "Cu2Al3 (D513)", "space_group": "P-3m1 (164)", "shape": "a free-standing (11-20) film", "atoms_in_the_bare_cut's_repeat": "Al12Cu8", "nominal_thickness_nm_at_r²SCAN's_lattice": 0.82, "series": ["The (11-20) films of Cu2Al3 (D513)"], "about": "The ballistic conductance counts the channels that are open along the current, with the atoms at rest. It's the most that this perfect periodic structure could pass, with ideal contacts, and isn't a resistivity: a real line conducts far less once it's longer than a mean free path, and roughness can scatter its surface's states most.", "method": "Plane-wave PAW DFT in VASP, in r²SCAN, PBEsol and RPBE, at 450 eV, with the datasets Al and Cu, about 15 Å of vacuum and no dipole correction. The structure is r²SCAN's, and in PBEsol and RPBE it's scaled evenly to that method's own bulk volume, without being relaxed again. The self-consistent run, which gives the work function, has a Gaussian smearing of 0.06 eV, and k-points that span 60 Å or more. In its fixed potential we took the bands and their slopes at 126 k-points in r²SCAN. Our own script then continued each level linearly across its cell of that mesh, found the chemical potential at 300 K, and averaged the number of open channels over the electrons' energies. The bulk's values are calculated likewise, along the same direction. The nominal thickness is that of a layer that holds the conductor's atoms at the bulk's mean volume for an atom. The excess energy is at 0 K, over as much of the bulk crystal as its atoms make. 1 fΩ m² is 10⁻¹⁵ Ω m², and one quantum is 77.5 µS.", "structure_found_by": "It's a flat cut through the crystal. It keeps r²SCAN's bulk lattice along its plane, in the shortest repeat. PBEsol relaxed all its atoms, both as cut and from a shaken start with no symmetry. The shaken one ended no lower, to within 7 meV, so r²SCAN then relaxed the other. Longer repeats and other packings weren't searched, so it needn't be the lowest form, and a real film might reconstruct or break up. r²SCAN's relaxation has 0.1 eV of smearing, and k-points that span 40 Å or more. With those it also tried a start with parallel moments and one with mixed signs. No moment of 0.1 μB stayed that lowers the cell by 3 meV, so the final runs start with no spin.", "tests": "Our sums gave free electrons' exact conductance within 1% in one, two and three dimensions, but they can miscount at a node or a small gap, usually upwards, unless the mesh there is very fine. Several metals' bulk conductances are within about 1% of those that a second code, our DFT code, gave by another method, and CoSi's and CuAl2's within 3%. A finer mesh moved most tested bulks' by at most about 1%. In seven films, of Cu, Ru, Mo, NiAl, MoP, CoSi and NbAs, a cutoff of 600 eV, 5 Å more vacuum, denser k-points or a finer mesh for the bands moved r²SCAN's conductance by at most 1.1%, its excess energy by 0.4% and its work function by 0.03 eV (0.7%). ", "lab_check": "The conductance hasn't been checked against measurements. The work functions missed our check, on 24 clean faces of ten elements, in films of 1.5 nm or more, against Derry, Kern and Worth's recommended values (as arXiv:1902.07811 quotes them). On average r²SCAN's were 0.28 eV (5.9%) off, PBEsol's 0.20 eV (4.2%) and RPBE's 0.41 eV (8.7%), mostly too low, where our mark was 5%. Their changes between faces were 38 to 43% off, against a mark of 35%, though about 89% had the right sign.", "results": {"r²SCAN": {"ballistic_conductance_along": {"[0001]": {"in_quanta_of_2e2_over_h_per_nm_of_width": 5.17, "per_area_of_the_cross_section_per_fOhm_m2": 0.489, "the_bulk's_per_fOhm_m2": 0.532, "over_the_bulk's": 0.92, "quanta_with_the_chemical_potential_shifted_by_eV": {"-0.2": 5.71, "-0.1": 4.91, "+0.1": 6.07, "+0.2": 6.0}, "conductivity_over_the_bulk's_if_all_states_had_one_lifetime": 0.767}, "[1-100]": {"in_quanta_of_2e2_over_h_per_nm_of_width": 5.93, "per_area_of_the_cross_section_per_fOhm_m2": 0.56, "the_bulk's_per_fOhm_m2": 0.558, "over_the_bulk's": 1.0, "quanta_with_the_chemical_potential_shifted_by_eV": {"-0.2": 6.4, "-0.1": 5.91, "+0.1": 6.52, "+0.2": 6.71}, "conductivity_over_the_bulk's_if_all_states_had_one_lifetime": 0.816}}, "density_of_states_at_the_chemical_potential_per_eV_and_atom_of_the_conductor": 0.254, "the_bulk's_density_of_states": 0.19, "work_function_eV": 4.59, "excess_energy_eV_per_atom": 0.242, "excess_energy_per_nominal_surface_J_m2": 1.1}, "PBEsol": {"lengths_scaled_by": 1.0001, "ballistic_conductance_along": {"[0001]": {"in_quanta_of_2e2_over_h_per_nm_of_width": 5.63, "per_area_of_the_cross_section_per_fOhm_m2": 0.532, "the_bulk's_per_fOhm_m2": 0.572, "over_the_bulk's": 0.93, "quanta_with_the_chemical_potential_shifted_by_eV": {"-0.2": 5.83, "-0.1": 5.16, "+0.1": 6.38, "+0.2": 6.13}, "conductivity_over_the_bulk's_if_all_states_had_one_lifetime": 0.786}, "[1-100]": {"in_quanta_of_2e2_over_h_per_nm_of_width": 6.34, "per_area_of_the_cross_section_per_fOhm_m2": 0.599, "the_bulk's_per_fOhm_m2": 0.591, "over_the_bulk's": 1.01, "quanta_with_the_chemical_potential_shifted_by_eV": {"-0.2": 6.51, "-0.1": 6.18, "+0.1": 6.91, "+0.2": 7.02}, "conductivity_over_the_bulk's_if_all_states_had_one_lifetime": 0.835}}, "density_of_states_at_the_chemical_potential_per_eV_and_atom_of_the_conductor": 0.294, "the_bulk's_density_of_states": 0.234, "work_function_eV": 4.56, "excess_energy_eV_per_atom": 0.248, "excess_energy_per_nominal_surface_J_m2": 1.12}, "RPBE": {"lengths_scaled_by": 1.0197, "ballistic_conductance_along": {"[0001]": {"in_quanta_of_2e2_over_h_per_nm_of_width": 5.7, "per_area_of_the_cross_section_per_fOhm_m2": 0.529, "the_bulk's_per_fOhm_m2": 0.614, "over_the_bulk's": 0.862, "quanta_with_the_chemical_potential_shifted_by_eV": {"-0.2": 5.73, "-0.1": 5.25, "+0.1": 6.4, "+0.2": 6.13}, "conductivity_over_the_bulk's_if_all_states_had_one_lifetime": 0.703}, "[1-100]": {"in_quanta_of_2e2_over_h_per_nm_of_width": 6.32, "per_area_of_the_cross_section_per_fOhm_m2": 0.586, "the_bulk's_per_fOhm_m2": 0.618, "over_the_bulk's": 0.948, "quanta_with_the_chemical_potential_shifted_by_eV": {"-0.2": 6.23, "-0.1": 6.1, "+0.1": 6.96, "+0.2": 7.13}, "conductivity_over_the_bulk's_if_all_states_had_one_lifetime": 0.764}}, "density_of_states_at_the_chemical_potential_per_eV_and_atom_of_the_conductor": 0.328, "the_bulk's_density_of_states": 0.274, "work_function_eV": 4.38, "excess_energy_eV_per_atom": 0.192, "excess_energy_per_nominal_surface_J_m2": 0.83}}, "agreement_on_the_conductance_per_area": {"[0001]": {"range_across_methods_as_percent_of_their_mean": 8, "it_is": "below the bulk's in every method"}, "[1-100]": {"range_across_methods_as_percent_of_their_mean": 7, "it_is": "within 3% of the bulk's in at least one method"}}, "inside_the_film": {"about": "In r²SCAN. The shares of the conductance along [0001] weigh each state by its projections on the atoms' spheres, which favour d orbitals.", "layers": 4, "spacings_of_the_top_layers_in_the_bulk_and_here_A": [[2.048, 2.087], [2.048, 2.099], [2.048, 2.087]], "percent_of_the_conductance_by_layer_from_the_top": [["Al3Cu2", 25.7], ["Al3Cu2", 24.3], ["Al3Cu2", 24.3], ["Al3Cu2", 25.7]]}, "structure_in_r²SCAN": {"repeat_A": [[4.9895, 0.0, 0.0], [0.0, 7.095, 0.0]], "currents'_directions": {"[0001]": [1.0, 0.0, 0.0], "[1-100]": [0.0, 1.0, 0.0]}, "atoms_A": [["Cu", 0.732, 1.172, 7.456], ["Cu", 4.258, 5.923, 7.456], ["Al", 3.241, 1.177, 7.424], ["Al", 1.748, 5.918, 7.424], ["Al", 0.0, 3.547, 7.305], ["Cu", 0.746, 4.693, 9.543], ["Cu", 4.243, 2.402, 9.543], ["Al", 3.22, 4.749, 9.468], ["Al", 1.769, 2.346, 9.468], ["Al", 0.0, 0.0, 9.481], ["Cu", 0.746, 1.145, 11.557], ["Cu", 4.243, 5.95, 11.557], ["Al", 3.22, 1.202, 11.632], ["Al", 1.769, 5.893, 11.632], ["Al", 0.0, 3.547, 11.619], ["Cu", 0.732, 4.72, 13.644], ["Cu", 4.258, 2.375, 13.644], ["Al", 3.241, 4.724, 13.676], ["Al", 1.748, 2.371, 13.676], ["Al", 0.0, 0.0, 13.795]]}, "run_times": ["r²SCAN relaxation of a bulk crystal, in VASP, 2 runs (5 atoms): 97 to 263 s each on 16 vCPUs (AMD EPYC).", "r²SCAN bands of a bulk crystal, in VASP (5 atoms): 396 s on 32 vCPUs (AMD EPYC).", "PBEsol relaxation of a bulk crystal, in VASP, 2 runs (5 atoms): 46 to 96 s each on 16 vCPUs (AMD EPYC).", "PBEsol bands of a bulk crystal, in VASP (5 atoms): 164 s on 32 vCPUs (AMD EPYC).", "RPBE relaxation of a bulk crystal, in VASP, 2 runs (5 atoms): 24 to 106 s each on 16 vCPUs (Intel Xeon).", "RPBE bands of a bulk crystal, in VASP (5 atoms): 156 s on 32 vCPUs (AMD EPYC).", "PBEsol relaxation of a film, in VASP, 2 runs (20 atoms): 364 to 378 s each on 32 vCPUs (AMD EPYC, Intel Xeon).", "r²SCAN relaxation of a film, in VASP (20 atoms): 793 s on 32 vCPUs (Intel Xeon).", "r²SCAN single point of a film, in VASP, 2 runs (20 atoms): 892 to 1,519 s each on 32 vCPUs (Intel Xeon).", "r²SCAN bands of a film, in VASP (20 atoms): 2,195 s on 32 vCPUs (AMD EPYC).", "r²SCAN single point of a bulk crystal, in VASP (5 atoms): 443 s on 16 vCPUs (Intel Xeon).", "PBEsol bands of a film, in VASP (20 atoms): 920 s on 32 vCPUs (AMD EPYC).", "PBEsol single point of a bulk crystal, in VASP (5 atoms): 228 s on 16 vCPUs (AMD EPYC).", "RPBE bands of a film, in VASP (20 atoms): 1,274 s on 32 vCPUs (AMD EPYC).", "RPBE single point of a bulk crystal, in VASP (5 atoms): 222 s on 16 vCPUs (Intel Xeon)."]}